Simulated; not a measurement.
{"formula": "CmPtAs", "space_group": "P-6m2", "property": "band gap", "method": {"name": "HSE06, without phonons or spin–orbit coupling", "program": "dft", "known_error": "In our tests HSE06 closed several narrow gaps, of up to 0.3 eV, and an optical one of 0.75 eV. A zero can also be false where the real crystal has a lower symmetry."}, "notes": ["The run keeps the crystal's symmetry, so it could miss a gap that needs orbitals or charges to order.", "The remaining notes are on the crystal's structure and ground state.", "Nearly all the compounds of Cm from which the hull is built are copies of like elements' compounds, so a missing competing phase is likelier than usual.", "r²SCAN can choose the wrong magnetic order in a metal."], "caution": "The crystal's structure or ground state is in some doubt; see the notes after the results.", "structure": {"cell": {"a": 4.297, "c": 3.969}, "sites": [["Cm", "1a", 0, 0, 0], ["Pt", "1d", "1/3", "2/3", 0.5], ["As", "1f", "2/3", "1/3", 0.5]], "relaxed_in": "r²SCAN", "starting_structure": "a calculated one, made by putting other elements into a structure from the Materials Project or the Crystallography Open Database, with its cell estimated from like compounds, by learned potentials and a fit to DFT's volumes"}, "values": {"band_gap_eV": 0.0}, "ground_state": {"method": "r²SCAN", "program": "dft", "energy_above_hull_meV_per_atom": 10, "band_gap_eV": 0.0, "band_gap_with_spin_orbit_eV": 0.0, "magnetic_order": "ferromagnetic"}, "notes_on_the_results": {"notes": ["Neither spin has a gap at the Fermi level in HSE06.", "The remaining notes are on the crystal's structure and ground state.", "The crystal lies 10 meV per atom above another structure of this formula, one built by analogy with a form of SmPtAs, in space group P6_3/mmc."]}, "run_times": {"this_property": ["HSE06 single point with band energies, 2 runs (3 atoms, 7×7×7 k-mesh, bands at 5 k-points, spin-polarised): 2.1 to 2.7 min each on 16 vCPUs (Intel Xeon).", "PBEsol+U single point, 3 runs (3 atoms, 4×4×4 k-mesh, spin-polarised): 7 s each on 4 vCPUs (Intel Xeon), summing to 21 s.", "PBEsol+U search for the lowest filling of the orbitals (3 atoms, 4×4×4 k-mesh, spin-polarised, light settings): 6 s on 4 vCPUs (Intel Xeon).", "Together these used 79 vCPU-minutes."]}}